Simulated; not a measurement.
{"material": "amorphous As₃₉Se₆₁", "family": "selector and phase-change alloys", "design": {"base": "As", "second": "Se", "second_percent": 61, "third": null, "third_percent": 0, "fourth": null, "fourth_percent": 0}, "nominal_atomic_percent": {"As": 39.0, "Se": 61.0}, "method": "A learned potential (a NEP) cooled 6 melts of about 100 atoms (starting temperature 1200 K) at 0.7 K/ps, under 0.3 GPa, and another, PET-MAD, annealed them. r²SCAN+rVV10 then relaxed each glass's atoms and volume at 0 K. The melts were cooled under a load, which was chosen to bring six trial glasses near their measured densities. So fast a quench leaves more disorder than a real glass has, and the composition may really crystallise or unmix. The cells were relaxed in r²SCAN+rVV10 at one k-point, without spin, first by VASP and then more tightly by our DFT code, which moved a cell's atoms by up to 0.99 Å. The density, the neighbours, the spectrum and HSE06's levels are our DFT code's, of the cells as it left them. The moduli, the formation energy and any dielectric constant are VASP's, of the cells as VASP had left them. A cell counts as relaxed if no force is over 0.15 eV/Å. A learned potential proposes how the ions follow a strain or a field, and directions in which it slides are pinned. That can leave one cell's modulus a fifth too high. The moduli are Voigt's averages, an upper bound. Neighbours are counted within 0.4 Å of the sum of their covalent radii but not across four-membered rings, and their means are over the atoms. The mean bond length averages each kind of bond's median. The formation energy is from the elements' crystals and molecules, whose runs had their own cutoff and k-meshes, with no correction. The electrons' responses are plain r²SCAN's. The spectrum is our DFT code's, of independent electrons on a 2×2×2 mesh, with the empty bands raised by HSE06's shift. Tauc's line is fitted where α is 100,000 to 400,000 per cm. The index is at 1550 nm, from that spectrum alone. The index leaves out the defects' absorption, below the Tauc gap or under 0.25 eV in r²SCAN. From that cut up to the foot of the range of Tauc's fit, or to 0.2 eV above the cut if that is higher, ε₂ is capped by a curve of Tauc's form, (1 − cut/E)², which is scaled to meet the spectrum there, so that ε₂ falls to zero with no step. That shape is a choice. The index's standard error holds the cut and the cap still. A nearly gapless cell's index can be a fifth from the others'. In plain r²SCAN the mean gap of the cells is 0.86 eV at Γ, but 0.76 eV on the spectrum's mesh, so a gap at Γ can overstate a cell's band gap.", "check_against_measurements": {"summary": "Against measurements on chalcogenide films and glasses, this method's mean error, and its root-mean-square error in a change, were: density 3% low and 4% (32 cases, and 1 with no value); Young's modulus 14% low and 20% (32 cases); index 7% high and 11% (18 cases); dielectric constant κ 4% high and 24% (8 cases, and 2 with no value); Tauc gap 22% low and 29% (27 cases). Over amorphous materials of all sorts, they were 1% high and 2% for 50 bond lengths, and 1% high and 13% for 53 coordination numbers. Between like materials the Tauc gap did no better than predicting no change. There were too few cases to judge dielectric constant κ. No formation energy or thermal conductivity was compared. The check didn't have the cap on the spectrum, or our DFT code's relaxation, spectra and levels, so the errors with those are untested.", "properties": {"density": {"bar": "met", "least_change_taken_as_resolved": "10%"}, "Young's modulus": {"bar": "missed, with an error in a change of 20%, against a bar of 13% and 44% for predicting no change", "least_change_taken_as_resolved": "22%"}, "refractive index": {"bar": "missed, with an error in a change of 11%, against a bar of 3.5% and 22% for predicting no change", "least_change_taken_as_resolved": "13%"}, "mean bond length": {"bar": "missed, with an error in a change of 2.7% among films, against a bar of 2% and 22% for predicting no change", "least_change_taken_as_resolved": "4%"}, "mean coordination number": {"bar": "missed, with an error in a change of 13% (15% among films), against a bar of 10% and 69% for predicting no change", "least_change_taken_as_resolved": "17%"}}, "failed": {"Tauc gap, between like materials": "an error in a change of 29%, against a bar of 9% and 24% for predicting no change"}}, "density_g_per_cm3": {"mean": 4.418, "standard_error": 0.037, "cells": 6}, "youngs_modulus_gpa": null, "refractive_index": {"mean": 2.855, "standard_error": 0.03, "cells": 6}, "static_dielectric_constant": {"mean": 11.394, "standard_error": 0.136, "cells": 3}, "tauc_gap_ev": {"mean": 1.52, "standard_error": 0.02, "cells": 6}, "mean_coordination": {"mean": 2.393, "standard_error": 0.003, "cells": 6}, "mean_bond_length_angstrom": {"mean": 2.423, "standard_error": 0.001, "cells": 6}, "formation_energy_ev_per_atom": {"mean": -0.029, "standard_error": 0.004, "cells": 6}, "reuss_lower_bound_on_youngs_modulus_gpa": null, "neighbours": {"As": {"As": {"number": 0.197, "median_distance_angstrom": 2.521}, "Se": {"number": 2.816, "median_distance_angstrom": 2.423}}, "Se": {"As": {"number": 1.801, "median_distance_angstrom": 2.423}, "Se": {"number": 0.197, "median_distance_angstrom": 2.362}}}, "spectrum": {"note": "Near and below the gap it includes the defect states that so fast a quench leaves. There one cell's transition can dominate, and so coarse a mesh can exaggerate it. Points that those lowest transitions dominate are left out.", "photon_energy_ev": [1.0, 1.5, 2.0, 2.5, 3.0, 3.5, 4.0, 4.5], "epsilon_2": [0.804, 0.797, 2.1, 5.015, 7.825, 9.095, 9.853, 9.873]}, "each_cells_hse06_gap_between_levels_at_gamma_ev": [0.486, 1.54, 1.375, 1.293, 1.15, 1.571], "hse06_shift_of_the_spectrum_ev": 0.468, "each_cells_refractive_index": [2.964, 2.787, 2.868, 2.847, 2.896, 2.761], "notes_on_the_results": {"why_null": "Values of youngs_modulus_gpa and reuss_lower_bound_on_youngs_modulus_gpa that aren't known to be sound are left out.", "remarks": ["Cell 1 gave no response to a field. As VASP had left it, its gap in r²SCAN is under 0.25 eV, which is too narrow for a finite field.", "HSE06's highest filled and lowest empty levels at Γ may be a defect's.", "HSE06's shift is how much further apart it puts the six levels on each side of the gap, on average, than r²SCAN does.", "Tauc's line is fitted to the cells' mean r²SCAN spectrum of independent electrons, raised by HSE06's shift, where α is 100,000 to 400,000 cm⁻¹.", "The cells that have a spectrum have a mean density of 4.418 g/cm³.", "The index depends on the place and the shape of its cut. With a linear ramp from 0.2 eV below the cut to 0.2 eV above it, in place of the cap, it would be 2.878."]}, "run_times": ["melt and quench on a learned NEP in LAMMPS, and an anneal on PET-MAD-S 1.6, 6 runs (98 to 102 atoms): 662 to 705 s each on 4 vCPUs (Intel Xeon).", "r²SCAN+rVV10 relaxation in our DFT code, 6 runs (98 to 102 atoms): 206 to 463 s each on 8 vCPUs (Intel Xeon).", "r²SCAN optical spectrum and HSE06 levels in our DFT code, 6 runs (98 to 102 atoms): 139 to 333 s each on 16 vCPUs (AMD EPYC, Intel Xeon)."]}